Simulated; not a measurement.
{"formula": "NbSiSb", "space_group": "P4/nmm", "property": "vacancy", "of": {"defect": "Nb vacancy", "charge": 0}, "method": {"name": "r²SCAN supercell, relaxed in a fixed cell", "program": "dft", "known_error": "In 25 pure metals the vacancy's energy was 0.3 eV from the measured one on average and up to 1.1 eV off; no alloy or metallic compound was checked, and of magnetic compounds only two oxides, whose O vacancies were 0.3 and 0.9 eV too high."}, "notes": ["It is in a supercell of 48 atoms that repeats every 10.3 Å.", "In the compound the chemical potential of Nb is at most its element's, and wherever it is lower, the vacancy costs less by as much.", "The values leave out spin–orbit coupling."], "values": {"formation_energy_with_its_atom_put_in_its_element_eV": 2.96, "the_same_with_no_atom_moved_eV": 3.22, "element_as": "bcc Nb (space group Im-3m)", "change_of_net_moment_muB": 0.0}, "structure": {"origin_choice": 2, "cell": {"a": 3.655, "c": 8.213}, "sites": [["Nb", "2c", 0.25, 0.25, 0.2391], ["Si", "2a", 0.75, 0.25, 0], ["Sb", "2c", 0.25, 0.25, 0.6165]], "relaxed_in": "r²SCAN", "starting_structure": "a calculated one from the Materials Cloud three-dimensional crystals database, as copied in the data set Massive Atomic Diversity"}, "ground_state": {"method": "r²SCAN", "program": "dft", "energy_above_hull_meV_per_atom": 0, "magnetic_order": "none"}, "notes_on_the_results": {"notes": ["Relaxing moves the nearest atoms: 4 Si by 0.04 Å inwards; 5 Sb by 0.09 Å inwards on average.", "A learned potential (PET-OMat) gave DFT its first guess, and found no other low minimum by pushing the atoms around this vacancy."]}, "run_times": {"this_property": ["The learned potential PET-OMat, relaxations of a supercell with a vacancy (47 atoms, 1 defect position): 35 s on 16 vCPUs (AMD EPYC).", "r²SCAN relaxation in a fixed cell, 2 runs (16 k-points): 15 s (48 atoms, 4 steps) and 21 s (47 atoms, 5 steps) on 16 vCPUs (AMD EPYC).", "r²SCAN single point, 3 runs (47 atoms): from 20 s (16 k-points, spin-polarised) to 82 s (200 k-points) on 16 vCPUs (AMD EPYC), summing to 2.1 min.", "r²SCAN single point, 3 runs: from 6 s (6 atoms, 128 k-points) to 40 s (47 atoms, 16 k-points) on 4 vCPUs (AMD EPYC), summing to 63 s.", "Together these used 57 vCPU-minutes.", "Its runs, timed or not, include those on the perfect crystal, but not any shared ones behind its element's energy."]}}